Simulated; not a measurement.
{"material": "amorphous SiO₂/largely crystalline HfO₂ with an oxide layer of 50% Bi and 50% Zr", "family": "dipole layers between amorphous silica and largely crystalline hafnia", "design": {"dopant": "Bi", "codopant": "Zr", "share": 50}, "added_cations_1e14_per_cm2": {"Bi": 3.63, "Zr": 3.63}, "method": "Learned potentials made this structure. NEP89 quenched the two films, and PET-MAD relaxed them, and then, with every mass set to 25 u, melted the middle of the stack at 5000 K, held it at 3200 K for 4.5 ps, cooled it to 1400 K in 9 ps and then to 100 K, and relaxed it. r²SCAN at 500 eV (PAW, Γ point, dipole correction) then relaxed it for up to 12 steps, towards 0.12 eV/Å. Atoms tagged 0 stayed where the potentials put them, and those tagged 2 moved as one body. The undoped stacks' and crystalline oxides' values were calculated beforehand in the DFT code, with the same PAW files. A threshold shift is the vacuum step of a blank, which is the same stack with a layer of HfO₂, less this stack's.", "check_against_measurements": "This method missed its check: for six elements, differences between mean shifts were 0.32 V off, where 0.25 was allowed and predicting no change gives 0.44. That supports a large change's direction, and not its size. The other quantities are unchecked. No measured shift was compared for Bi. No measured shift was compared for Zr.", "limits": "There is no silicon channel, gate metal or fixed charge, and the layer was put at the interface by hand. The potentials have no explicit long-range electrostatics. PET-MAD's energies favour large dipoles more than r²SCAN's do, so it probably exaggerates differences between layers. The slab's free faces can set its gap. The melt's height is fixed by an assumed volume for each oxide, which the added thickness mostly repeats.", "note": "This is one small glass. Its step scatters from glass to glass by 0.6 to 1.2 V, depending on the layer, so only the mean of many is a prediction. A state's shares are as the DFT code divides it among the atoms, and another division would give other shares.", "zero_of_the_shifts": "The blank only adds HfO₂ to HfO₂, which should shift nothing, yet its vacuum step lies 0.26 ± 0.05 V from that of the stack with no layer, for an unknown cause. So the zero of these shifts is unsure by about that much, and those from the blank were mostly more negative than the measured ones.", "threshold_shift_of_all_cells_V": {"mean": -0.333, "standard_error": 0.068, "cells": 127, "mean_from_the_stack_with_no_layer": -0.069}, "r2SCAN": {"vacuum_step_hafnia_less_silica_eV": -1.371, "slab_gap_eV": 3.526, "highest_filled_state_shares": {"O": 0.94, "Si": 0.0, "Hf": 0.05, "Bi": 0.0, "Zr": 0.0}, "lowest_empty_state_shares": {"O": 0.42, "Si": 0.01, "Hf": 0.04, "Bi": 0.46, "Zr": 0.06}, "threshold_shift_V": 0.095, "largest_force_left_eV_per_angstrom": 0.098, "dopants": {"Bi": {"effective_coordination_number": 3.48, "oxygen_bond_angstrom": 2.159, "share_of_its_oxygens_on_Si": 0.27, "share_of_its_oxygens_on_Hf": 0.67}, "Zr": {"effective_coordination_number": 5.15, "oxygen_bond_angstrom": 2.072, "share_of_its_oxygens_on_Si": 0.19, "share_of_its_oxygens_on_Hf": 0.76}}, "Si_O_Si_bridges": 44, "oxygens_on_one_Si": 8, "O_O_bonds": 0}, "structure_from_the_learned_potentials": {"cell_angstrom": [10.5, 10.5, 30.0], "elements": "O O O O O O Si O Si Si Si O O O O O Si Si Si O O O O O O Si Si Si O O O Si O O O O Si O O O O Si O O O O Si Si O O Si Si O O Si O O O O O Si Si Si Si O O O Si O O O Si O O Hf O O Hf Hf Hf O O O Hf O O O O Hf O O O Hf O O Hf O O O O Hf O Hf O O Hf O O O O O O Hf Hf Hf O Hf Hf O O O Hf Hf O Hf O O O Hf O Hf O O O O O O O O Hf Hf O O Hf O O O O O O Bi Bi O O Zr O Zr O Zr Bi Bi O O O Zr O", "tags": "0100011001001011101011011001110111101000011011110111000011000001101010102222111211211221221221212221112212222111221111111222111212112121212222111111111111111111111111", "positions_angstrom": [[2.609, 7.785, 8.51], [5.824, 5.175, 12.396], [5.663, 5.964, 8.727], [4.306, 8.141, 6.561], [8.296, 1.01, 6.398], [8.512, 8.254, 12.152], [0.038, 0.755, 12.684], [8.242, 5.737, 7.722], [5.286, 4.387, 8.66], [10.066, 3.66, 12.094], [10.488, 8.053, 6.675], [6.395, 3.799, 7.651], [3.553, 3.888, 12.14], [2.153, 3.563, 5.941], [5.346, 3.791, 10.166], [1.465, 9.872, 9.328], [2.29, 4.76, 11.706], [8.825, 5.439, 6.235], [1.285, 8.28, 9.26], [3.838, 4.085, 7.998], [5.132, 0.736, 10.725], [2.649, 6.288, 12.074], [0.274, 1.742, 6.231], [8.939, 4.719, 12.487], [5.246, 4.672, 18.654], [6.728, 1.001, 6.728], [0.624, 3.317, 6.476], [2.749, 10.104, 13.564], [7.718, 6.998, 10.0], [10.339, 0.379, 11.107], [6.477, 1.127, 8.356], [5.928, 0.05, 9.501], [9.93, 2.255, 12.854], [7.046, 9.551, 10.178], [5.619, 2.54, 12.535], [6.797, 8.0, 7.746], [0.914, 3.427, 9.552], [1.538, 8.068, 6.158], [9.853, 0.628, 8.426], [2.889, 5.972, 6.486], [6.051, 10.086, 6.304], [1.633, 7.573, 12.189], [1.426, 1.899, 9.65], [4.785, 4.361, 5.582], [4.186, 0.321, 13.223], [1.964, 4.512, 10.14], [5.399, 0.945, 12.322], [0.468, 0.584, 9.631], [9.567, 6.902, 5.937], [10.077, 3.509, 10.477], [7.319, 8.185, 11.045], [5.9, 6.627, 13.126], [9.976, 4.324, 5.906], [4.895, 9.647, 8.626], [7.15, 6.618, 8.539], [6.222, 2.207, 5.744], [0.508, 7.232, 13.278], [0.99, 7.691, 10.716], [7.487, 4.775, 5.472], [0.604, 3.731, 8.03], [3.409, 4.463, 6.464], [5.507, 8.925, 7.308], [6.265, 3.812, 6.031], [5.133, 3.868, 11.775], [2.626, 9.559, 15.089], [0.049, 7.833, 8.327], [9.749, 10.282, 13.666], [2.859, 7.511, 6.926], [7.276, 6.732, 13.981], [9.984, 9.557, 6.326], [6.836, 0.342, 12.708], [9.77, 0.587, 6.819], [8.896, 3.665, 22.514], [1.903, 8.916, 22.52], [7.147, 10.33, 22.999], [3.647, 1.27, 24.528], [0.131, 7.521, 20.809], [3.751, 0.914, 19.025], [1.867, 3.41, 20.313], [5.398, 2.417, 24.102], [2.538, 8.851, 12.549], [3.89, 4.386, 16.104], [3.652, 8.961, 24.479], [8.636, 4.414, 16.672], [5.352, 7.253, 18.848], [1.9, 6.194, 22.711], [7.149, 6.521, 24.523], [7.15, 7.638, 20.566], [7.148, 5.08, 22.997], [1.899, 3.666, 22.516], [1.821, 4.955, 18.9], [5.402, 3.663, 22.515], [3.648, 10.329, 23.002], [7.213, 10.073, 20.916], [8.898, 8.914, 22.517], [5.236, 3.304, 17.053], [0.15, 6.52, 24.525], [5.397, 0.943, 22.713], [7.149, 1.271, 24.523], [9.497, 5.547, 15.3], [0.156, 6.143, 19.367], [3.114, 7.198, 16.852], [8.898, 2.418, 24.099], [3.65, 3.712, 24.473], [3.615, 10.116, 20.836], [1.901, 7.665, 24.103], [1.899, 0.944, 22.712], [0.148, 1.272, 24.526], [3.65, 6.519, 24.524], [10.48, 8.37, 16.604], [3.526, 7.587, 20.506], [3.712, 4.874, 20.768], [0.149, 10.331, 23.002], [3.649, 5.08, 22.997], [8.98, 8.767, 20.451], [8.647, 9.941, 18.674], [5.367, 3.506, 20.439], [1.836, 8.945, 16.866], [7.098, 4.818, 20.728], [2.174, 2.294, 18.542], [10.039, 2.879, 16.539], [5.399, 7.666, 24.099], [1.899, 2.417, 24.101], [0.148, 8.962, 24.477], [5.339, 8.673, 20.388], [8.53, 2.086, 18.654], [9.13, 4.708, 18.746], [8.898, 0.941, 22.711], [1.828, 8.889, 20.387], [5.397, 8.914, 22.514], [7.101, 0.836, 19.377], [3.66, 2.293, 20.549], [5.399, 6.192, 22.709], [0.12, 4.829, 20.889], [7.146, 8.963, 24.473], [8.26, 0.106, 16.1], [7.149, 3.714, 24.475], [0.177, 2.362, 20.418], [0.146, 3.713, 24.472], [0.148, 5.081, 22.998], [8.899, 7.666, 24.102], [8.9, 6.193, 22.711], [0.146, 10.021, 20.82], [8.985, 3.32, 20.36], [5.453, 10.116, 18.944], [5.982, 7.766, 11.929], [7.159, 2.283, 20.78], [1.601, 0.722, 13.18], [1.607, 7.524, 18.783], [4.035, 1.619, 16.915], [7.846, 9.567, 13.918], [3.062, 6.045, 15.092], [1.008, 4.286, 12.575], [7.447, 5.997, 17.184], [9.546, 1.053, 17.185], [0.936, 0.453, 16.745], [3.495, 6.278, 18.982], [5.566, 2.154, 18.816], [9.197, 6.346, 13.526], [8.446, 8.373, 16.983], [1.985, 2.319, 16.434], [8.978, 7.322, 18.871], [7.012, 3.339, 16.279], [2.46, 9.877, 18.579], [7.052, 6.139, 19.132], [4.706, 6.888, 14.168]]}, "structure_after_r2SCAN": {"cell_angstrom": [10.5, 10.5, 30.0], "elements": "O O O O O O Si O Si Si Si O O O O O Si Si Si O O O O O O Si Si Si O O O Si O O O O Si O O O O Si O O O O Si Si O O Si Si O O Si O O O O O Si Si Si Si O O O Si O O O Si O O Hf O O Hf Hf Hf O O O Hf O O O O Hf O O O Hf O O Hf O O O O Hf O Hf O O Hf O O O O O O Hf Hf Hf O Hf Hf O O O Hf Hf O Hf O O O Hf O Hf O O O O O O O O Hf Hf O O Hf O O O O O O Bi Bi O O Zr O Zr O Zr Bi Bi O O O Zr O", "tags": "0100011001001011101011011001110111101000011011110111000011000001101010102222111211211221221221212221112212222111221111111222111212112121212222111111111111111111111111", "positions_angstrom": [[2.609, 7.785, 8.51], [5.719, 5.307, 12.402], [5.663, 5.964, 8.727], [4.306, 8.141, 6.561], [8.296, 1.01, 6.398], [8.524, 8.334, 12.109], [0.08, 0.858, 12.622], [8.242, 5.737, 7.722], [5.286, 4.387, 8.66], [10.037, 3.769, 12.086], [10.488, 8.053, 6.675], [6.395, 3.799, 7.651], [3.494, 3.979, 12.129], [2.153, 3.563, 5.941], [5.328, 3.839, 10.18], [1.488, 9.925, 9.262], [2.254, 4.877, 11.686], [8.825, 5.439, 6.235], [1.289, 8.332, 9.227], [3.838, 4.085, 7.998], [5.149, 0.804, 10.698], [2.639, 6.406, 12.035], [0.274, 1.742, 6.231], [8.896, 4.804, 12.504], [5.199, 5.206, 18.53], [6.728, 1.001, 6.728], [0.624, 3.317, 6.476], [2.785, 10.26, 13.474], [7.721, 7.024, 9.994], [10.339, 0.429, 11.07], [6.477, 1.127, 8.356], [5.924, 0.07, 9.49], [9.957, 2.346, 12.827], [7.071, 9.604, 10.145], [5.579, 2.656, 12.53], [6.797, 8.0, 7.746], [0.902, 3.48, 9.561], [1.538, 8.068, 6.158], [9.853, 0.628, 8.426], [2.889, 5.972, 6.486], [6.051, 10.086, 6.304], [1.64, 7.708, 12.153], [1.422, 1.954, 9.669], [4.785, 4.361, 5.582], [4.256, 0.407, 13.186], [1.936, 4.596, 10.125], [5.44, 1.064, 12.28], [0.486, 0.627, 9.605], [9.567, 6.902, 5.937], [10.06, 3.594, 10.472], [7.332, 8.243, 11.005], [5.87, 6.773, 13.091], [9.976, 4.324, 5.906], [4.895, 9.647, 8.626], [7.15, 6.618, 8.539], [6.222, 2.207, 5.744], [0.523, 7.399, 13.251], [0.972, 7.801, 10.697], [7.487, 4.775, 5.472], [0.604, 3.731, 8.03], [3.409, 4.463, 6.464], [5.507, 8.925, 7.308], [6.265, 3.812, 6.031], [5.078, 3.978, 11.778], [2.612, 9.79, 15.011], [0.049, 7.833, 8.327], [9.833, 10.354, 13.606], [2.859, 7.511, 6.926], [7.257, 6.828, 13.923], [9.984, 9.557, 6.326], [6.924, 0.545, 12.621], [9.77, 0.587, 6.819], [8.862, 4.262, 22.394], [1.869, 9.513, 22.4], [7.112, 10.926, 22.879], [3.612, 1.867, 24.408], [0.101, 8.076, 20.682], [3.703, 1.443, 18.933], [1.832, 3.957, 20.204], [5.364, 3.014, 23.982], [2.57, 8.972, 12.501], [3.767, 4.792, 16.009], [3.618, 9.558, 24.359], [8.61, 4.842, 16.607], [5.308, 7.81, 18.741], [1.865, 6.791, 22.591], [7.115, 7.117, 24.403], [7.099, 8.201, 20.459], [7.114, 5.676, 22.877], [1.865, 4.263, 22.396], [1.792, 5.485, 18.793], [5.367, 4.26, 22.395], [3.613, 10.926, 22.882], [7.208, 10.651, 20.797], [8.864, 9.511, 22.397], [5.176, 3.791, 16.959], [0.116, 7.117, 24.405], [5.363, 1.539, 22.593], [7.114, 1.868, 24.403], [9.517, 5.936, 15.256], [0.126, 6.676, 19.248], [3.12, 7.617, 16.807], [8.863, 3.014, 23.978], [3.615, 4.308, 24.353], [3.569, 10.693, 20.727], [1.866, 8.262, 23.983], [1.864, 1.54, 22.592], [0.114, 1.868, 24.406], [3.616, 7.115, 24.404], [10.466, 8.704, 16.579], [3.492, 8.153, 20.41], [3.688, 5.446, 20.659], [0.114, 10.928, 22.881], [3.614, 5.676, 22.877], [8.945, 9.319, 20.337], [8.583, 10.43, 18.514], [5.326, 4.059, 20.329], [1.802, 9.355, 16.823], [7.06, 5.384, 20.607], [2.109, 2.796, 18.434], [10.007, 3.303, 16.405], [5.365, 8.263, 23.979], [1.864, 3.014, 23.981], [0.113, 9.559, 24.356], [5.294, 9.226, 20.279], [8.532, 2.579, 18.531], [9.167, 5.19, 18.617], [8.864, 1.538, 22.591], [1.792, 9.438, 20.284], [5.362, 9.511, 22.394], [7.066, 1.39, 19.258], [3.62, 2.862, 20.443], [5.365, 6.788, 22.588], [0.08, 5.394, 20.776], [7.112, 9.559, 24.353], [8.293, 0.514, 15.867], [7.114, 4.31, 24.355], [0.153, 2.915, 20.364], [0.111, 4.31, 24.352], [0.114, 5.678, 22.878], [8.865, 8.263, 23.982], [8.865, 6.79, 22.591], [0.106, 10.579, 20.682], [8.966, 3.856, 20.248], [5.42, 10.66, 18.846], [5.98, 7.875, 11.868], [7.126, 2.849, 20.653], [1.661, 0.878, 13.044], [1.592, 8.054, 18.691], [3.994, 2.086, 16.828], [7.886, 9.776, 13.859], [2.991, 6.487, 15.04], [0.959, 4.449, 12.559], [7.444, 6.472, 17.1], [9.498, 1.481, 17.032], [0.89, 0.856, 16.625], [3.462, 6.816, 18.887], [5.514, 2.689, 18.724], [9.177, 6.527, 13.407], [8.424, 8.786, 16.892], [1.945, 2.75, 16.318], [8.914, 7.818, 18.808], [6.959, 3.799, 16.216], [2.455, 10.381, 18.467], [6.978, 6.689, 19.032], [4.705, 7.161, 14.127]]}, "run_times": ["melt and quench of 2 cells with the learned potential PET-MAD, 64 runs (166 atoms): 2,964 to 5,564 s each on 4 vCPUs (AMD EPYC).", "r²SCAN relaxation, 128 runs (166 atoms): 110 to 725 s each on 16 vCPUs (AMD EPYC, Intel Xeon).", "HSE06 single point, 4 runs (166 atoms): 494 to 808 s each on 16 vCPUs (AMD EPYC, Intel Xeon)."]}